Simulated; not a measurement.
{"series": "Monolayers with Mn on the site of a cation beside O on the site of an anion", "what_changes": "the host", "about": "These values are gathered from the members' own records, and the series may have further members that aren't given here. A pair of members is compared in the methods that have both. The methods disagree on it if two put it in opposite orders, each by more than any stated margin, and it's otherwise too close to tell if one is within that margin. Signs are counted likewise. A percentage is null where the mean size is within the margin. Agreement between methods doesn't show that they're right.", "quantities": [{"quantity": "the neutral defect's formation energy, with every element from its own phase, in eV", "methods_and_checks": ["Plane-wave DFT, of single defects or pairs in free-standing monolayers, in cells of 72 to 252 sites at Γ, with no spin–orbit coupling. Each charge's lowest shape and spin was searched for, and charged cells are corrected to a lone defect. HSE06, r²SCAN+rVV10 and rev-vdW-DF2 are relaxed on their own lattices. The screened hybrid, whose exact exchange follows the sheet's screening, is a single point on HSE06's structure. X_Y is X on a site of Y, v a vacancy, ad an adatom and i an interstitial. The levels missed their lab check, by about 15% of the gap against 12 that were measured on substrates, and ordered those no better than chance. HSE06's type of doping was right in 24 of 26 cases. No formation energy was checked against a measurement."], "members": [{"member": "Mn_W–O_Se in WSe₂", "note": "Its reservoir is a metal that HSE06 suits poorly.", "HSE06": 0.42, "r²SCAN+rVV10": -0.43, "rev-vdW-DF2": -0.44}, {"member": "Mn_Mo–O_Se in MoSe₂", "note": "Its reservoir is a metal that HSE06 suits poorly.", "HSE06": 0.99, "r²SCAN+rVV10": 0.13, "rev-vdW-DF2": 0.02}, {"member": "Mn_Mo–O_Te in MoTe₂", "note": "Its reservoir is a metal that HSE06 suits poorly.", "HSE06": -0.3, "r²SCAN+rVV10": -1.0, "rev-vdW-DF2": -0.87}, {"member": "Mn_Hf–O_S in HfS₂", "note": "Its reservoir is a metal that HSE06 suits poorly.", "HSE06": 1.85, "r²SCAN+rVV10": 1.3, "rev-vdW-DF2": 1.47}], "agreement": {"margin": 0.1, "all methods": {"on_each_member's_sign": {"agree": 2, "disagree": 1, "too_close_to_tell": 1}, "on_each_pair's_order": {"agree": 6, "disagree": 0}}, "r²SCAN+rVV10 against HSE06": {"on_each_member's_sign": {"agree": 3, "disagree": 1}, "on_each_pair's_order": {"agree": 6, "disagree": 0}, "mean_difference": -0.74, "mean_absolute_difference_as_percent_of_the_mean_size": 83.1, "mean_absolute_difference_in_changes_between_members_as_percent_of_their_mean_size": 15.4}, "rev-vdW-DF2 against HSE06": {"on_each_member's_sign": {"agree": 2, "disagree": 1, "too_close_to_tell": 1}, "on_each_pair's_order": {"agree": 6, "disagree": 0}, "mean_difference": -0.695, "mean_absolute_difference_as_percent_of_the_mean_size": 78.1, "mean_absolute_difference_in_changes_between_members_as_percent_of_their_mean_size": 29.3}}}, {"quantity": "the (+1/0) level, in eV above the middle of each method's own gap", "methods_and_checks": ["Plane-wave DFT, of single defects or pairs in free-standing monolayers, in cells of 72 to 252 sites at Γ, with no spin–orbit coupling. Each charge's lowest shape and spin was searched for, and charged cells are corrected to a lone defect. HSE06, r²SCAN+rVV10 and rev-vdW-DF2 are relaxed on their own lattices. The screened hybrid, whose exact exchange follows the sheet's screening, is a single point on HSE06's structure. X_Y is X on a site of Y, v a vacancy, ad an adatom and i an interstitial. The levels missed their lab check, by about 15% of the gap against 12 that were measured on substrates, and ordered those no better than chance. HSE06's type of doping was right in 24 of 26 cases. No formation energy was checked against a measurement."], "members": [{"member": "Mn_W–O_Se in WSe₂", "note": "HSE06's gap is 2.08 eV.", "HSE06": -1.04, "screened hybrid": -0.87, "r²SCAN+rVV10": -0.76, "rev-vdW-DF2": -0.57}, {"member": "Mn_Mo–O_Se in MoSe₂", "note": "HSE06's gap is 1.98 eV.", "HSE06": -0.72, "screened hybrid": -0.55, "r²SCAN+rVV10": -0.57, "rev-vdW-DF2": -0.47}, {"member": "Mn_Mo–O_Te in MoTe₂", "note": "HSE06's gap is 1.57 eV.", "HSE06": -0.53, "screened hybrid": -0.47, "r²SCAN+rVV10": -0.49, "rev-vdW-DF2": -0.52}, {"member": "Mn_Hf–O_S in HfS₂", "note": "HSE06's gap is 2.18 eV. In the screened hybrid the perfect sheet's own level for trapped holes is deeper than this one or within 0.2 eV of it, so in this step the defect holds them little better, if at all. In the screened hybrid the charge +1 is never the lowest (negative U).", "HSE06": -1.15, "screened hybrid": -1.38}], "agreement": {"margin": 0.1, "all methods": {"on_each_member's_sign": {"agree": 4, "disagree": 0}, "on_each_pair's_order": {"agree": 3, "disagree": 0, "too_close_to_tell": 3}}, "screened hybrid against HSE06": {"on_each_member's_sign": {"agree": 4, "disagree": 0}, "on_each_pair's_order": {"agree": 5, "disagree": 0, "too_close_to_tell": 1}, "mean_difference": 0.0425, "mean_absolute_difference_as_percent_of_the_mean_size": 18.3, "mean_absolute_difference_in_changes_between_members_as_percent_of_their_mean_size": 60.1}, "r²SCAN+rVV10 against HSE06": {"on_each_member's_sign": {"agree": 3, "disagree": 0}, "on_each_pair's_order": {"agree": 2, "disagree": 0, "too_close_to_tell": 1}, "mean_difference": 0.157, "mean_absolute_difference_as_percent_of_the_mean_size": 20.5, "mean_absolute_difference_in_changes_between_members_as_percent_of_their_mean_size": 47.1}, "rev-vdW-DF2 against HSE06": {"on_each_member's_sign": {"agree": 3, "disagree": 0}, "on_each_pair's_order": {"agree": 0, "disagree": 0, "too_close_to_tell": 3}, "mean_difference": 0.243, "mean_absolute_difference_as_percent_of_the_mean_size": 31.9, "mean_absolute_difference_in_changes_between_members_as_percent_of_their_mean_size": 90.2}}}, {"quantity": "the (0/-1) level, in eV above the middle of each method's own gap", "methods_and_checks": ["Plane-wave DFT, of single defects or pairs in free-standing monolayers, in cells of 72 to 252 sites at Γ, with no spin–orbit coupling. Each charge's lowest shape and spin was searched for, and charged cells are corrected to a lone defect. HSE06, r²SCAN+rVV10 and rev-vdW-DF2 are relaxed on their own lattices. The screened hybrid, whose exact exchange follows the sheet's screening, is a single point on HSE06's structure. X_Y is X on a site of Y, v a vacancy, ad an adatom and i an interstitial. The levels missed their lab check, by about 15% of the gap against 12 that were measured on substrates, and ordered those no better than chance. HSE06's type of doping was right in 24 of 26 cases. No formation energy was checked against a measurement."], "members": [{"member": "Mn_W–O_Se in WSe₂", "note": "HSE06's gap is 2.08 eV.", "HSE06": 0.19, "screened hybrid": 0.26, "r²SCAN+rVV10": 0.34, "rev-vdW-DF2": 0.5}, {"member": "Mn_Mo–O_Se in MoSe₂", "note": "HSE06's gap is 1.98 eV.", "HSE06": 0.25, "screened hybrid": 0.33, "r²SCAN+rVV10": 0.4, "rev-vdW-DF2": 0.5}, {"member": "Mn_Mo–O_Te in MoTe₂", "note": "HSE06's gap is 1.57 eV.", "HSE06": 0.06, "rev-vdW-DF2": 0.33}, {"member": "Mn_Hf–O_S in HfS₂", "note": "HSE06's gap is 2.18 eV.", "HSE06": -0.53, "screened hybrid": -0.46, "r²SCAN+rVV10": -0.21, "rev-vdW-DF2": 0.01}]}]}